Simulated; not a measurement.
{"formula": "LiDyW2O8", "space_group": "P2/c", "property": "elastic stiffness", "method": {"name": "r²SCAN, from the stresses under strains of about 1% with the atoms relaxed, at 0 K", "program": "our DFT code", "known_error": "In our tests of r²SCAN on semiconductors and insulators without moments, the bulk modulus was typically 6% from the measured one (167 crystals), and the shear modulus 4%, mostly too high (57)."}, "notes": ["The constants are the independent ones, in Voigt's notation, with x along a and y in the plane of a and b.", "The first three moduli are a polycrystal's, as Hill's means of Reuss's and Voigt's bounds, and they give the sound speeds and the Debye temperature. The hydrostatic bulk modulus is a single crystal's, in the limit of zero pressure. The minimum conductivity is Cahill's estimate of what vibrations alone would carry in the same solid fully disordered, at high temperature, and isn't the crystal's.", "An elastically stable crystal can still have unstable vibrations.", "With 4f held in the core, any softening from those electrons' order or their response to a strain is left out. In our tests on 19 such crystals of trivalent lanthanides, eight of them elements, the bulk modulus was typically 4% from the measured one.", "The values leave out spin–orbit coupling.", "The remaining notes are on the crystal's structure and ground state.", "Dy is calculated as trivalent, with its 4f electrons held in the core, so their moment and levels are left out. Its PAW file is pslibrary's, regenerated with an added f projector that was set by agreement with VASP.", "The gap in r²SCAN is usually too narrow, but the 4f levels that are left out, above all Pr's and Tb's, can really lie inside a wide gap, and make the real one narrower still.", "The ground state's values with spin–orbit coupling are our DFT code's without it, plus the changes that VASP finds in r²SCAN, since our DFT code can't add it with our PAW files that hold 4f electrons in the core."], "caution": "Some of these results are doubtful; see the notes after them.", "values": {"bulk_modulus_GPa": 91.5, "shear_modulus_GPa": 35.6, "young_modulus_GPa": 94.5, "poisson_ratio": 0.33, "elastically_stable": true, "elastic_constants_GPa": {"C11": 201, "C12": 62.6, "C13": 82.1, "C22": 117, "C23": 64.6, "C33": 201, "C44": 21.6, "C55": 38.8, "C66": 56.2, "C15": -5.3, "C25": 37.2, "C35": 2.0, "C46": 15.8}, "density_g_per_cm3": 7.62, "hydrostatic_bulk_modulus_GPa": 78.7, "bulk_modulus_bounds_GPa": [78.7, 104], "shear_modulus_bounds_GPa": [27.2, 44.0], "universal_anisotropy_index": 3.4, "bulk_over_shear_modulus": 2.57, "young_moduli_along_x_y_z_GPa": [138, 51.5, 147], "linear_compressibilities_along_x_y_z_per_TPa": [0.9, 10.5, 1.34], "longitudinal_sound_speed_km_per_s": 4.27, "transverse_sound_speed_km_per_s": 2.16, "mean_sound_speed_km_per_s": 2.42, "debye_temperature_K": 314, "minimum_lattice_thermal_conductivity_W_per_m_K": 0.91}, "structure": {"cell": {"a": 4.983, "b": 5.837, "c": 10.857, "beta": 113.33}, "sites": [["Li", "2e", 0, 0.2567, 0.25], ["Dy", "2f", 0.5, 0.6968, 0.25], ["W", "4g", 0.2659, 0.1817, 0.0185], ["O", "4g", 0.1445, 0.1089, 0.5946], ["O", "4g", 0.2259, 0.3724, 0.1374], ["O", "4g", 0.2893, 0.3711, 0.894], ["O", "4g", 0.3561, 0.0832, 0.3854]], "relaxed_in": "r²SCAN", "starting_structure": "a calculated one from the Materials Project"}, "ground_state": {"method": "r²SCAN", "program": "our DFT code", "energy_above_hull_meV_per_atom": 0, "magnetic_order_without_4f_moments": "none"}, "notes_on_the_results": {"notes": ["The crystal is so anisotropic that its polycrystal's shear modulus, and what follows from that, is only a rough guide."]}, "run_times": {"this_property": ["Our DFT code, r²SCAN relaxation in a fixed cell for the elastic constants, 9 runs (24 atoms, 72 k-points): from 20 s to 39 s (both of those: 7 steps) on 16 vCPUs (AMD EPYC), summing to 4.1 min."]}}